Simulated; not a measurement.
{"formula": "RhAu5", "space_group": "Cm", "property": "orbital make-up of the electronic states", "method": {"name": "r²SCAN, with Löwdin's projections of the states", "program": "our DFT code", "known_error": "In our tests on 61 crystals, our DFT code and VASP agreed within 0.05 eV on a centre and 1 point on a share nine times in ten, but another choice of orbitals often changes a share by 10 to 60% of itself, and typically moves a centre by 0.1 eV, or by 0.3 for an early metal's d and 0.7 for a metal's p."}, "notes": ["Our DFT code projects the states on free atoms' orbitals, made orthogonal by Löwdin's method, and our own script averages over energy, so counts and shares are approximate.", "A shell's centre is the mean energy of the middle 80% of its filled states, over all its element's atoms, and its marks are the means around their 10% and 90% points. Its count includes its share of the bonds, so a formally empty shell has one too.", "Energies are from the Fermi level, and states are counted down to −12 eV. A shell may have gaps between its marks, so its centre is a mean and needn't be a level. Weight in a distant band can pull a mark far out, and the centre too.", "Densities of states are of both spins, and are converged to about 5%, except beside narrow peaks and in dips. Those at the Fermi level are averaged over about 0.1 eV, so beside a steep edge they take in its tail.", "The rest of the states lies in shells that aren't named, such as most elements' outer s, or in no orbital, as between the atoms. Most metals' empty p shells aren't projected on, so their neighbours' counts and shares take in part of that weight.", "These states are calculated without spin–orbit coupling, which would split Au 5d.", "The remaining notes are on the crystal's structure and ground state.", "The magnetic orders were compared without spin–orbit coupling, which is strong on Rh, and can change which is lowest.", "r²SCAN can give a metal moments that are too large, or that the real one lacks, and can choose the wrong order."], "caution": "The crystal's structure or ground state is in some doubt; see the notes after the results.", "values": {"filled_shells": {"Rh 4d": {"electrons_per_atom": 8.4, "centre_eV": -1.88, "lower_mark_eV": -4.9, "upper_mark_eV": -0.5}, "Au 5d": {"electrons_per_atom": 9.7, "centre_eV": -4.26, "lower_mark_eV": -6.3, "upper_mark_eV": -2.1}}, "states_at_the_fermi_level_per_eV_per_atom": 0.44, "mean_states_per_eV_per_atom_in_ranges_from_the_fermi_level": {"−1.5 to 0 eV": 0.86, "−0.3 to 0 eV": 0.42, "0 to 0.3 eV": 0.51, "0 to 1.5 eV": 0.36}, "shares_at_the_fermi_level_percent": {"Rh 4d": 51, "Au 5d": 19, "the rest": 30}, "states_at_the_fermi_level_per_eV_per_atom_of_its_element": {"Rh 4d": 1.35, "Au 5d": 0.1}}, "structure": {"cell": {"a": 10.943, "b": 2.822, "c": 6.888, "beta": 106.81}, "sites": [["Rh", "2a", 0, 0, 0], ["Au", "2a", 0.0526, 0, 0.6091], ["Au", "2a", 0.3359, 0, 0.6737], ["Au", "2a", 0.3903, 0, 0.2658], ["Au", "2a", 0.6657, 0, 0.3296], ["Au", "2a", 0.7152, 0, 0.9423]], "relaxed_in": "r²SCAN", "starting_structure": "a calculated one from the Alexandria database"}, "ground_state": {"method": "r²SCAN", "program": "our DFT code", "energy_above_hull_meV_per_atom": 89, "magnetic_order": "antiferromagnetic", "kind_of_order_is_decided_in_this_method": false}, "notes_on_the_results": {"notes": ["Within 1.5 eV of the Fermi level the density of states, per eV and atom and averaged over about 0.1 eV, is highest (1.19) at −1.10 eV. Within 1.5 eV of the Fermi level it is lowest (0.27) at the upper end of that range.", "The remaining notes are on the crystal's structure and ground state.", "The magnetic order is undecided, since the lowest states are too close to rank with confidence."]}, "run_times": {"this_property": ["Our DFT code, r²SCAN single point with density of states (24 atoms, 13×13×13 k-mesh, 24×24×24 k-mesh for the density of states, spin-polarised): 76 min on 32 vCPUs (AMD EPYC)."]}}